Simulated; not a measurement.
{"formula": "MnSb2F12", "space_group": "P-1", "property": "phonon spectrum", "method": {"name": "harmonic phonons by finite displacements in r²SCAN+U+rVV10", "program": "The DFT code for the forces and phonopy 4.13 for the interpolation, with our own scripts for the force constants and sums", "known_error": "In our tests of r²SCAN on magnetic insulators, mostly with a U, the highest optical frequency at Γ, without any longitudinal shift, was typically 1% from the measured one and at worst 35% (17 crystals), and the entropy, which lacks the spins' part, up to 22% too low (4)."}, "notes": ["The force constants are from frozen waves at 12 distinct wavevectors, on a superlattice that is at least 10 Å across.", "The LO–TO splitting is from Born charges and ε∞ found by perturbation theory with PBEsol+U, on the crystal as relaxed in PBEsol+U, with a U of 3.9 eV on Mn, so the longitudinal modes and the highest frequency are less sure than the rest.", "The optical frequencies at Γ are without the shift of the longitudinal modes.", "The sums over the modes are given whether or not the crystal survives to each temperature, and leave out anharmonicity, thermal expansion and the spins' part.", "An instability between the calculated wavevectors could be missed, as could a weak one to a uniform strain.", "The Debye temperature is that of a Debye spectrum with the same mean frequency, and can lie far from the usual one, which rests on the sound waves.", "The dispersion's lines are in the reciprocal axes of the conventional cell, and run from Γ up to the wave that doubles the primitive cell. A point with * is interpolated, which is least sure for the lowest branches, and can make a real mode imaginary. At ζ = 0 the longitudinal modes have their shift for that direction.", "Wavevectors q are in the reciprocal axes of the conventional cell.", "The values leave out spin–orbit coupling.", "The remaining notes are on the crystal's structure and ground state.", "In our tests on five chlorides and bromides, the gap in r²SCAN with a U was up to 1.5 eV too narrow. We have tested no fluoride, whose gap may be several eV too narrow.", "r²SCAN+U+rVV10 can choose the wrong magnetic order, or give one to a crystal that really has none."], "caution": "Some of these results are doubtful; see the notes after them.", "structure": {"cell": {"a": 4.988, "b": 5.497, "c": 8.547, "alpha": 74.42, "beta": 89.86, "gamma": 63.13}, "sites": [["Mn", "1a", 0, 0, 0], ["Sb", "2i", 0.2569, 0.5153, 0.7292], ["F", "2i", 0.0337, 0.2583, 0.4536], ["F", "2i", -0.0037, 0.7292, 0.8657], ["F", "2i", 0.0651, 0.2728, 0.7939], ["F", "2i", 0.4473, 0.7432, 0.7125], ["F", "2i", 0.4737, 0.7334, 0.0646], ["F", "2i", 0.4651, 0.7369, 0.3706]], "relaxed_in": "r²SCAN+U+rVV10 (U = 1.7 eV on Mn)", "starting_structure": "a measured one from the Crystallography Open Database"}, "values": {"has_imaginary_modes": false, "highest_frequency_cm-1": 720, "optical_frequencies_at_gamma_cm-1": [73, 77, 78, 88, 90, 99, 120, 124, 157, 158, 160, 175, 187, 192, 200, 204, 209, 227, 250, 260, 263, 269, 278, 280, 296, 304, 309, 320, 327, 333, 491, 505, 507, 521, 582, 613, 671, 671, 675, 677, 690, 703], "highest_longitudinal_frequency_at_gamma_cm-1": 720, "frequencies_at_zone_boundary_cm-1": {"q = (0, 0, 1/2)": [31, 33, 49, 54, 63, 72, 100, 100, 104, 107, 123, 142, 164, 171, 182, 185, 189, 201, 212, 214, 242, 251, 260, 263, 273, 280, 285, 291, 309, 310, 323, 328, 348, 492, 505, 507, 521, 614, 614, 671, 672, 677, 678, 704, 710], "q = (0, 1/2, 1/2)": [38, 55, 59, 70, 74, 83, 87, 92, 102, 117, 118, 142, 162, 164, 172, 190, 196, 207, 212, 213, 231, 246, 257, 268, 273, 288, 290, 292, 303, 308, 319, 329, 357, 496, 503, 516, 564, 583, 592, 672, 674, 686, 691, 693, 706], "q = (1/2, 0, 0)": [49, 56, 65, 67, 74, 80, 87, 89, 99, 114, 119, 128, 154, 171, 182, 196, 200, 204, 206, 216, 221, 242, 261, 265, 272, 273, 291, 299, 305, 316, 327, 333, 347, 506, 506, 520, 542, 587, 597, 672, 675, 681, 681, 702, 705], "q = (1/2, 1/2, 0)": [50, 55, 61, 71, 76, 82, 87, 89, 101, 105, 123, 129, 153, 171, 182, 190, 192, 205, 205, 216, 230, 253, 263, 265, 265, 280, 280, 289, 312, 316, 318, 334, 358, 494, 504, 520, 574, 584, 586, 675, 677, 682, 683, 694, 702], "q = (0, 1/2, 0)": [51, 52, 55, 59, 74, 84, 91, 96, 105, 117, 118, 130, 151, 172, 186, 188, 192, 207, 210, 222, 232, 237, 258, 269, 277, 277, 288, 292, 304, 313, 316, 332, 356, 496, 503, 516, 561, 588, 590, 672, 674, 681, 685, 694, 716], "q = (1/2, 0, 1/2)": [51, 56, 66, 74, 74, 80, 85, 86, 100, 102, 122, 138, 158, 168, 181, 184, 196, 203, 204, 221, 231, 253, 255, 257, 272, 277, 289, 292, 304, 323, 329, 331, 347, 505, 506, 521, 545, 587, 596, 672, 675, 678, 684, 702, 704], "q = (1/2, 1/2, 1/2)": [53, 58, 63, 68, 69, 83, 88, 91, 105, 108, 113, 133, 154, 173, 182, 186, 199, 203, 206, 216, 232, 241, 261, 263, 272, 274, 287, 297, 311, 313, 319, 331, 357, 494, 504, 520, 572, 577, 594, 674, 678, 679, 683, 692, 708]}, "dispersion_cm-1": {"(ζ, 0, 0)": {"ζ = 0": [0, 0, 0, 73, 78, 78, 88, 90, 100, 120, 124, 157, 158, 167, 178, 187, 199, 200, 208, 209, 235, 250, 260, 268, 274, 278, 280, 296, 309, 309, 327, 332, 345, 491, 505, 520, 538, 583, 613, 671, 674, 677, 678, 703, 718], "ζ = 1/4": [31, 35, 54, 64, 77, 81, 86, 92, 102, 118, 120, 139, 159, 172, 172, 189, 195, 203, 207, 218, 235, 243, 263, 265, 271, 276, 288, 297, 306, 311, 321, 334, 351, 498, 506, 520, 538, 583, 608, 672, 674, 679, 683, 697, 714], "ζ = 1/2": [49, 56, 65, 67, 74, 80, 87, 89, 99, 114, 119, 128, 154, 171, 182, 196, 200, 204, 206, 216, 221, 242, 261, 265, 272, 273, 291, 299, 305, 316, 327, 333, 347, 506, 506, 520, 542, 587, 597, 672, 675, 681, 681, 702, 705]}, "(0, ζ, 0)": {"ζ = 0": [0, 0, 0, 73, 77, 78, 88, 90, 101, 120, 124, 158, 158, 160, 187, 187, 192, 200, 204, 209, 243, 251, 260, 268, 278, 280, 287, 296, 309, 309, 323, 327, 336, 491, 505, 513, 541, 588, 613, 671, 672, 677, 684, 703, 716], "ζ = 1/4*": [31, 36, 56, 63, 71, 78, 91, 94, 107, 112, 121, 143, 158, 166, 182, 189, 191, 204, 207, 222, 238, 242, 260, 269, 275, 280, 288, 293, 305, 312, 319, 329, 348, 494, 505, 512, 550, 585, 606, 671, 674, 680, 683, 698, 716], "ζ = 1/2": [51, 52, 55, 59, 74, 84, 91, 96, 105, 117, 118, 130, 151, 172, 186, 188, 192, 207, 210, 222, 232, 237, 258, 269, 277, 277, 288, 292, 304, 313, 316, 332, 356, 496, 503, 516, 561, 588, 590, 672, 674, 681, 685, 694, 716]}, "(0, 0, ζ)": {"ζ = 0": [0, 0, 0, 73, 78, 80, 88, 90, 99, 120, 124, 158, 160, 163, 177, 187, 192, 200, 209, 213, 232, 260, 261, 268, 273, 278, 280, 296, 307, 309, 322, 327, 345, 491, 505, 508, 521, 613, 615, 671, 672, 677, 678, 703, 709], "ζ = 1/4*": [20, 21, 30, 64, 71, 78, 94, 97, 100, 114, 123, 150, 164, 170, 174, 187, 192, 201, 208, 216, 236, 256, 261, 267, 272, 279, 282, 294, 308, 309, 322, 328, 347, 492, 505, 508, 521, 613, 615, 671, 672, 677, 678, 704, 710], "ζ = 1/2": [31, 33, 49, 54, 63, 72, 100, 100, 104, 107, 123, 142, 164, 171, 182, 185, 189, 201, 212, 214, 242, 251, 260, 263, 273, 280, 285, 291, 309, 310, 323, 328, 348, 492, 505, 507, 521, 614, 614, 671, 672, 677, 678, 704, 710]}}, "density_of_states": {"bin_width_cm-1": 40, "percent_of_modes": [2, 10, 11, 5, 11, 8, 10, 10, 6, 0, 0, 0, 7, 2, 4, 1, 6, 7]}, "mean_frequency_cm-1": 304, "mean_frequency_by_element_cm-1": {"Mn": 197, "Sb": 243, "F": 323}, "debye_temperature_of_the_mean_frequency_K": 583, "widest_gap_cm-1": 133, "branch_groups": [{"branches": 33, "range_cm-1": [0, 358], "kinetic_energy_percent": {"F": 76, "Sb": 15}}, {"branches": 6, "range_cm-1": [491, 618], "kinetic_energy_percent": {"F": 95}}, {"branches": 6, "range_cm-1": [671, 720], "kinetic_energy_percent": {"F": 84, "Sb": 16}}], "zero_point_energy_meV_per_atom": 56.5, "vibrational_free_energy_meV_per_atom": {"50 K": 56, "100 K": 53, "200 K": 40, "298 K": 18, "600 K": -87, "1000 K": -282}, "vibrational_entropy_J_per_K_mol_atoms": {"50 K": 2.9, "100 K": 8.0, "200 K": 17.6, "298 K": 25.0, "600 K": 40.5, "1000 K": 52.7}, "isochoric_heat_capacity_J_per_K_mol_atoms": {"50 K": 4.9, "100 K": 10.5, "200 K": 17.0, "298 K": 20.2, "600 K": 23.5, "1000 K": 24.4}, "isochoric_specific_heat_at_298_K_J_per_g_K": 0.575, "mean_on_site_force_constant_N_per_m": {"Mn": 157, "Sb": 799, "F": 164}, "rms_displacement_along_one_axis_at_298_K_Å": {"Mn": 0.119, "Sb": 0.109, "F": 0.144}, "rms_displacement_along_one_axis_at_0_K_Å": {"Mn": 0.048, "Sb": 0.038, "F": 0.068}, "rms_displacement_by_axis_at_298_K_Å": {"Mn": {"a": 0.119, "b": 0.113, "c": 0.127}, "Sb": {"a": 0.11, "b": 0.108, "c": 0.111}, "F": {"a": 0.145, "b": 0.144, "c": 0.146}}}, "ground_state": {"method": "r²SCAN+U+rVV10", "program": "dft", "energy_above_hull_meV_per_atom": 0, "magnetic_order": "antiferromagnetic"}, "notes_on_the_results": {"notes": ["The zone's boundary is listed only where a wave doubles the cell. The softest mode there has 44% of its kinetic energy on Sb, 44% on F and 12% on Mn, and moves the atoms mostly along b. F moves furthest.", "The displacements are rough, since they rest on long waves that slide layers, chains or molecules past one another.", "The forces are those of its calculated antiferromagnetic order at 0 K.", "The remaining notes are on the crystal's structure and ground state.", "Its volume ends 7% smaller than in the measured structure from which it began. The calculation leaves out thermal and zero-point expansion."]}, "run_times": {"this_property": ["r²SCAN+U+rVV10 single point, 217 runs (spin-polarised): from 14 s (30 atoms, 48 k-points) to 74 s (60 atoms, 24 k-points) on 16 vCPUs (AMD EPYC), summing to 2.2 h.", "r²SCAN+U+rVV10 single point, 92 runs (120 atoms, 12 k-points, spin-polarised): 47 s to 3.0 min each on 16 vCPUs, summing to 1.9 h.", "PBEsol+U single point (30 atoms, 24 k-points, spin-polarised): 11 s on 16 vCPUs (AMD EPYC).", "PBEsol+U relaxation, 3 runs (30 atoms, spin-polarised): from 15 s (24 k-points, 2 steps) to 32 s (24 k-points, 12 steps) on 16 vCPUs (AMD EPYC), summing to 73 s.", "PBEsol+U single point with band energies, 2 runs (30 atoms, 84 k-points, spin-polarised): 26 s (bands at 14 k-points) and 48 s (bands at 69 k-points) on 16 vCPUs (AMD EPYC).", "PBEsol+U DFPT permittivity and Born charges with their ground state (30 atoms, 24 k-points, spin-polarised): 5.1 min on 16 vCPUs (AMD EPYC).", "phonopy, phonon spectrum and thermal properties from given force constants (15 atoms): 8 s on 4 vCPUs (AMD EPYC).", "phonopy, phonon density of states from given force constants (15 atoms): 4 s on 4 vCPUs (AMD EPYC).", "phonopy, phonon dispersion from given force constants (15 atoms): 2 s on 4 vCPUs (AMD EPYC).", "Together these used 67 vCPU-hours."]}}